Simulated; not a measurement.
{"property": "formation energy and charge levels of a defect in a 2D semiconductor or insulator", "host": "monolayer MoSe₂ (2H)", "formula": "MoSe2", "defect": "the atoms of OH₂ on a site of Se", "symbol": "OH₂_Se", "series": ["Groups on a site of Se, in monolayer MoSe₂, with what is put in changing", "Monolayers with OH₂ on the site of an anion, with the host changing"], "method": "Plane-wave PAW DFT in our DFT code, on a free-standing monolayer that repeats only in its plane, with no symmetry and no vibrations. r²SCAN+rVV10 made 98 rough relaxations in a cell of 48 sites at one k-point, from different sites, remade bonds, random moves and net spins, and from the lowest neutral shapes among 120 relaxations in a learned potential. The search had no starts from the learned potential PET-MAD. In 3,051 other cases its starts gave a neutral form over 0.1 eV (4% of a typical gap) below the other first starts' in 1.0%, and such a form of another defect in 2.4%. That test covered only neutral states. r²SCAN+rVV10 relaxed the lowest few at each charge in the main cell of 108 sites at Γ, and HSE06, which has no dispersion here, relaxed the lowest few of those, and each charge's shape at the next. r²SCAN+rVV10 also tried HSE06's lowest. rev-vdW-DF2 relaxed only r²SCAN+rVV10's lowest, or failing that HSE06's. Each of these three functionals has its own lattice, which is held. Forces were brought under 0.025 eV/Å. The charges from −2 to +2 were tried. The screened hybrid is a single point on HSE06's structure. It is r²SCAN with a share of exact exchange that follows the sheet's calculated screening, from 6% at short range to 100% at long range. Spin–orbit coupling is only in the values that name it, which are single points with any moment along the normal. Each listed charge's lowest state in the main cell was tested by our DFT code's search for lower electronic states. A charged cell is corrected to a lone defect by our own form of the dielectric-slab correction (after Komsa and others, Phys. Rev. X 4, 031044), with r²SCAN+rVV10's static polarisabilities and the far atoms' potentials.", "lab_check_and_known_error": "This kind missed its lab check for levels, sites and ionisation energies, and passed it for the type of doping. The levels were measured by tunnelling in Mo and W dichalcogenides on substrates, while these sheets are free, and are themselves uncertain by 0.1 to 0.35 eV. With spin–orbit shifts added, HSE06's one-electron levels missed 21 measured depths by 0.30 eV on average (14% of the gap, against a mark of 10%), mostly by being shallower, and ordered 87% of clearly different pairs rightly. Its charge transition levels missed 12 by 0.29 eV (15%), the screened hybrid's by 0.27 (14%), and both ordered only 55% rightly. HSE06 had the measured type of doping in 24 of 26 cases, and the site, shape or spin in 10 of 14, some of them measured on thicker crystals, and two hosts' ionisation energies missed by 3% on average. Before doubtful measurements were set aside those were 25 of 29, 10 of 15 and, for three hosts, 6%. No formation energy was checked against a measurement. In r²SCAN+rVV10, and mostly in Mo and W dichalcogenides, a cell about twice as large moved formation energies and levels by 0.02 eV on average (under 1% of the mean energy or gap), though a shallow carrier's can move by 0.2. In that functional VASP repeated 49 formation energies to 0.02 eV on average (0.7% of their mean size), and 99 levels to under 0.01 eV (0.3% of the gap). In 59 cases from across this kind, a search with three times the starts found an HSE06 state that was over 0.1 eV lower (4% of a typical gap) at 10 of 195 charges, by up to 0.85 eV, though at none in a Mo or W dichalcogenide.", "definitions": "A defect counts as named while its guests stay near their sites and no other atom leaves its own by most of a bond. Other defects of the same atoms, such as swaps, weren't searched in full. Charge transition levels are thermodynamic, between the lowest shapes and spins found at each charge, and include the weakly screened energy of charging a sheet in vacuum. Of the band gaps, only the screened hybrid's and G₀W₀'s have that energy too, so a level just beyond another method's edge (a negative depth) can be inside a free sheet's gap. The screened hybrid's depths can be a few tenths of an eV too large, as its gap is mostly wider than G₀W₀'s and lacks spin–orbit coupling. A substrate or a dielectric would narrow the gap, and make donors and acceptors shallower. A carrier spreads over the cell if its mean weight on the outer half of the atoms is over 60% of that on all. A charge that is only such a carrier isn't counted, and a method that doesn't hold a charge has no value for its levels. A defect that is positive at mid-gap acts as a donor, and one that is negative as an acceptor, while a neutral one may still be a deep trap. There two charges are given where a level lies within 0.1 eV, and a neutral defect's spread carrier counts as given up. The screening length is 2π times the in-plane polarisability. One-electron levels are Kohn–Sham eigenvalues above that method's valence band, aligned by the far atoms with no charge correction. They're among the ten bands on either side of the last filled one, less those that spread over the cell. Without spin or spin–orbit coupling each holds two electrons. HSE06's solid reservoirs have r²SCAN+rVV10's cells, which are scaled to its own minimum unless they hold layers, chains or molecules. In a limit that is rich in one of the host's elements, the monolayer sets the other's, and no further compound is considered. A method in which the monolayer is unstable against its elements has no such limits. Heights count from the bent sheet, and nearest atoms are in Å from the defect's middle, with z along the normal. Moments are Hirshfeld's. A small v is a vacancy.", "notes": ["In HSE06 and r²SCAN+rVV10 neutral OH₂_Se is metastable, since the same atoms are lower as another defect, which is described at the end. No barrier between them was calculated, and no other neutral value is of that form.", "In HSE06 the level to the charge -2 lies well inside the conduction band, and isn't listed.", "In HSE06 the charge -1 is stable over less than 0.15 eV, which is within the method's error."], "host_values": {"lattice_constants_Å": {"HSE06": [3.281], "r²SCAN+rVV10": [3.304], "rev-vdW-DF2": [3.304]}, "bonds_in_HSE06_Å": {"Mo–Se": [2.51]}, "band_gap_eV": {"HSE06": 1.98, "screened hybrid": 2.44, "r²SCAN+rVV10": 1.57, "rev-vdW-DF2": 1.49, "r²SCAN+rVV10 with spin–orbit coupling": 1.46, "G₀W₀ from r²SCAN, on HSE06's structure": 2.18}, "valence_band_from_the_vacuum_eV": {"HSE06": -5.72, "screened hybrid": -5.99, "r²SCAN+rVV10": -5.58, "rev-vdW-DF2": -5.53, "r²SCAN+rVV10 with spin–orbit coupling": -5.48}, "static_screening_length_in_r²SCAN+rVV10_Å": 49.5, "carriers_trapped_by_the_perfect_sheet": {"about": "In the same cells and methods, the sheet with no defect was searched for a pair of holes or of electrons that traps itself, from joined atoms and broken bonds, and in HSE06 for a single carrier, from a few distortions. A positive depth means that they are lower trapped than in the band, and a negative one that the state is metastable. No barrier to trapping was calculated, and none of this was checked against a measurement.", "states": [{"carriers": "an electron", "structure_in_HSE06": "No bond is made or broken. The largest moment is 0.53 μB, on Mo.", "transition": "(0/-1)", "below_the_conduction_band_eV": {"HSE06": -0.29, "screened hybrid": -0.07}}]}, "formation_energy_eV_per_formula_unit": {"HSE06": -2.31, "r²SCAN+rVV10": -2.05, "rev-vdW-DF2": -1.85}}, "formation_energy_when_neutral_eV": {"caution": "Some of these results are doubtful; see the notes after them.", "from O₂ gas, H₂ gas and solid Se (P3_121)": {"HSE06": 0.42, "r²SCAN+rVV10": 0.07, "rev-vdW-DF2": 0.07}, "on the two limits": "They are lower bounds, since a guest's own compounds with the host's elements may form first, which can raise them by several eV.", "Mo-rich, with O from O₂ gas and H from H₂ gas": {"HSE06": -0.73, "r²SCAN+rVV10": -0.95, "rev-vdW-DF2": -0.86}, "Se-rich, with O from O₂ gas and H from H₂ gas": {"HSE06": 0.42, "r²SCAN+rVV10": 0.07, "rev-vdW-DF2": 0.07}, "notes_on_the_results": {"caution": ["At the charge 0 the same atoms were 1.6 eV lower as another defect, in HSE06, which isn't counted."]}}, "charge_with_the_Fermi_level_at_mid_gap": {"HSE06": "0", "screened hybrid": "+1 or 0", "r²SCAN+rVV10": "0", "rev-vdW-DF2": "0"}, "charges_stable_within_the_gap": {"HSE06": [2, 1, 0, -1], "screened hybrid": [2, 1, 0, -1]}, "charge_transition_levels": [{"transition": "(+2/+1)", "from_the_vacuum_eV": {"HSE06": -5.54, "screened hybrid": -5.51, "r²SCAN+rVV10": -5.53, "rev-vdW-DF2": -5.47, "r²SCAN+rVV10 with spin–orbit coupling": -5.53}, "above_the_valence_band_eV": {"HSE06": 0.18, "screened hybrid": 0.47, "r²SCAN+rVV10": 0.05, "rev-vdW-DF2": 0.06, "r²SCAN+rVV10 with spin–orbit coupling": -0.05}, "below_the_conduction_band_eV": {"HSE06": 1.79, "screened hybrid": 1.96, "r²SCAN+rVV10": 1.52, "rev-vdW-DF2": 1.43, "r²SCAN+rVV10 with spin–orbit coupling": 1.51}}, {"transition": "(+1/0)", "caution": "Some of these results are doubtful; see the notes after them.", "from_the_vacuum_eV": {"HSE06": -4.89, "screened hybrid": -4.85, "r²SCAN+rVV10": -4.95, "rev-vdW-DF2": -5.09, "r²SCAN+rVV10 with spin–orbit coupling": -4.94}, "above_the_valence_band_eV": {"HSE06": 0.83, "screened hybrid": 1.13, "r²SCAN+rVV10": 0.63, "rev-vdW-DF2": 0.45, "r²SCAN+rVV10 with spin–orbit coupling": 0.54}, "below_the_conduction_band_eV": {"HSE06": 1.15, "screened hybrid": 1.3, "r²SCAN+rVV10": 0.94, "rev-vdW-DF2": 1.05, "r²SCAN+rVV10 with spin–orbit coupling": 0.92}, "notes_on_the_results": {"caution": ["At the charge 0 the same atoms were 1.6 eV lower as another defect, in HSE06, which isn't counted."]}}, {"transition": "(0/-1)", "caution": "Some of these results are doubtful; see the notes after them.", "from_the_vacuum_eV": {"HSE06": -3.75, "screened hybrid": -3.73, "r²SCAN+rVV10": -3.82, "rev-vdW-DF2": -3.82, "r²SCAN+rVV10 with spin–orbit coupling": -3.82}, "above_the_valence_band_eV": {"HSE06": 1.97, "screened hybrid": 2.25, "r²SCAN+rVV10": 1.76, "rev-vdW-DF2": 1.72, "r²SCAN+rVV10 with spin–orbit coupling": 1.66}, "below_the_conduction_band_eV": {"HSE06": 0.01, "screened hybrid": 0.18, "r²SCAN+rVV10": -0.19, "rev-vdW-DF2": -0.22, "r²SCAN+rVV10 with spin–orbit coupling": -0.2}, "notes_on_the_results": {"caution": ["At the charge 0 the same atoms were 1.6 eV lower as another defect, in HSE06, which isn't counted. At the charge -1 the same atoms were 0.4 eV lower as another defect, in r²SCAN+rVV10's rough search, which isn't counted."]}}], "agreement_of_the_methods": "HSE06, r²SCAN+rVV10 and rev-vdW-DF2 agree on the sign of the formation energy from the elements, and span 0.35 eV, or 83% of the largest. HSE06, screened hybrid, r²SCAN+rVV10 and rev-vdW-DF2 agree on its charge at mid-gap, though a level lies close to there. From the vacuum, the 4 functionals' (+2/+1) levels span 0.07 eV, or 4% of HSE06's gap. From the vacuum, the 4 functionals' (+1/0) levels span 0.24 eV, or 12% of HSE06's gap. From the vacuum, the 4 functionals' (0/-1) levels span 0.09 eV, or 5% of HSE06's gap.", "states": [{"charge": 2, "method": "HSE06", "net_spin_μB": 0, "structure": "One O lies 0.55 Å inwards from a site of Se, with 1 H at 0.96 Å and 3 Mo at 2.16 and 2.19 (×2) Å. One H lies 0.11 Å from the sheet's middle plane, in a hollow, with 3 Mo at 1.87 and 1.90 (×2) Å. One H lies 0.42 Å outwards and 0.05 Å sideways from a site of Se, with 1 O at 0.96 Å.", "Bader_charges_e": ["O -1.23", "H -0.34", "H +0.63"], "one_electron_levels_in_the_gap_eV": {"HSE06": ["1.60: empty, 69% on Mo, 22% on Se, 6% on H", "1.70: empty, 76% on Mo, 21% on Se", "1.79: empty, 59% on Mo, 30% on Se, 7% on H", "1.89: empty, 64% on Mo, 31% on Se"], "r²SCAN+rVV10 with spin–orbit coupling": ["1.02 (×2): empty", "1.17 (×2): empty", "1.23 (×2): empty", "1.33 (×2): empty"]}, "charge_correction_eV": 2.89, "nearest_atoms": ["O 0.00 -0.64 1.05", "H 0.00 1.30 -0.16", "H 0.00 -0.65 2.02", "Mo 0.00 3.16 -0.04", "Mo -1.62 0.31 -0.08", "Mo 1.62 0.31 -0.08", "Mo 0.00 -2.48 -0.08", "Se -1.69 2.24 -1.71", "Se 1.70 2.24 -1.71", "Se 0.00 -0.64 -1.80", "Se -1.65 2.20 1.62", "Se 1.65 2.20 1.62", "Se -1.61 -3.41 1.61", "Se 1.61 -3.41 1.61", "Se 3.23 -0.60 1.62", "Se -3.23 -0.60 1.62", "Mo -3.29 3.18 -0.01", "Mo 3.29 3.18 -0.01", "Mo -3.25 -2.48 -0.04", "Mo 3.25 -2.48 -0.04"]}, {"charge": 1, "method": "HSE06", "net_spin_μB": 1, "structure": "One O lies 0.56 Å inwards from a site of Se, with 1 H at 0.96 Å and 3 Mo at 2.16, 2.19 and 2.27 Å. One H lies 0.09 Å from the sheet's middle plane, bridging two atoms, with 3 Mo at 1.82, 1.84 and 2.19 Å. One H lies 0.40 Å outwards from a site of Se, with 1 O at 0.96 Å.", "largest_moments_μB": ["Mo 0.82", "Mo 0.09", "Mo 0.07"], "Bader_charges_e": ["O -1.23", "H -0.30", "H +0.62"], "one_electron_levels_in_the_gap_eV": {"HSE06": ["0.40: up, filled, 63% on Mo, 28% on Se, 6% on H", "1.77: up, empty, 78% on Mo, 19% on Se"], "r²SCAN+rVV10 with spin–orbit coupling": ["0.62: filled", "1.25: empty", "1.29: empty", "1.40: empty"]}, "charge_correction_eV": 0.73, "nearest_atoms": ["O 0.04 -0.64 1.04", "H -0.06 1.30 -0.14", "H 0.02 -0.66 2.00", "Mo -1.59 0.31 -0.07", "Mo -0.01 3.13 -0.04", "Mo 0.07 -2.49 -0.08", "Mo 1.82 0.18 -0.09", "Se -1.68 2.23 -1.72", "Se 1.70 2.18 -1.69", "Se -1.63 2.19 1.64", "Se 0.08 -0.63 -1.78", "Se 1.69 2.11 1.58", "Se -1.54 -3.43 1.61", "Se -3.18 -0.64 1.62", "Se 1.68 -3.44 1.61", "Se 3.36 -0.69 1.66", "Mo -3.26 3.15 -0.01", "Mo 3.34 3.12 -0.02", "Mo -3.19 -2.51 -0.04"]}, {"charge": 0, "method": "HSE06", "net_spin_μB": 0, "structure": "One O lies 0.21 Å inwards and 0.57 Å sideways from a site of Se, with 1 H at 0.96 Å and 2 Mo at 2.14 Å. From it, that site's other neighbours are 1 Mo at 3.14 Å. One H lies 0.58 Å outwards and 1.10 Å sideways from a site of Se, with 1 O at 0.96 Å. One H lies 0.51 Å inwards and 1.12 Å sideways from a site of Se, with 1 Mo at 1.63 Å.", "Bader_charges_e": ["O -1.18", "H +0.58", "H -0.09"], "one_electron_levels_in_the_gap_eV": {"HSE06": [], "r²SCAN+rVV10 with spin–orbit coupling": []}, "nearest_atoms": ["O 0.00 0.39 1.46", "H 0.00 0.92 2.26", "H 0.00 -1.31 1.14", "Mo 0.00 -2.31 -0.14", "Mo -1.58 0.83 0.08", "Mo 1.59 0.83 0.08", "Se -1.61 -3.08 1.60", "Se 1.61 -3.08 1.60", "Se -1.65 2.75 1.69", "Se 1.65 2.75 1.69", "Se 0.00 -0.22 -1.54", "Se -3.21 -0.20 1.69", "Se 3.21 -0.20 1.69", "Mo -3.24 -2.08 0.00", "Mo 3.24 -2.08 0.00", "Mo 0.00 3.65 0.01", "Se -1.73 -3.08 -1.76", "Se 1.73 -3.08 -1.76"], "next_states_found": [{"higher_by_eV": {"HSE06": 0.13}, "net_spin_μB": 0, "structure": "One O lies 0.19 Å inwards and 0.77 Å sideways from a site of Se, with 1 H at 0.96 Å and 2 Mo at 2.12 Å. From it, that site's other neighbours are 1 Mo at 3.30 Å. One H lies 0.39 Å outwards from a site of Se, with 1 O at 0.96 Å. One H lies 0.45 Å inwards and 1.18 Å sideways from a site of Se, with 1 Mo at 1.62 Å."}, {"higher_by_eV": {"HSE06": 0.27}, "net_spin_μB": 2, "structure": "One O lies 0.60 Å inwards from a site of Se, with 1 H at 0.96 Å and 3 Mo at 2.18 and 2.25 (×2) Å. One H lies 0.08 Å from the sheet's middle plane, bridging two atoms, with 3 Mo at 1.80, 1.83 and 2.21 Å. One H lies 0.36 Å outwards from a site of Se, with 1 O at 0.96 Å."}]}, {"charge": -1, "method": "HSE06", "net_spin_μB": 1, "structure": "One O lies 0.27 Å inwards and 0.57 Å sideways from a site of Se, with 1 H at 0.96 Å and 2 Mo at 2.13 Å. From it, that site's other neighbours are 1 Mo at 3.20 Å. One H lies 0.56 Å outwards and 1.05 Å sideways from a site of Se, with 1 O at 0.96 Å. One H lies 0.56 Å inwards and 1.17 Å sideways from a site of Se, with 1 Mo at 1.63 Å.", "largest_moments_μB": ["Mo 0.69", "Mo 0.21", "Mo 0.12"], "Bader_charges_e": ["O -1.18", "H +0.58", "H -0.11"], "one_electron_levels_in_the_gap_eV": {"HSE06": ["1.16: up, filled, 71% on Mo, 26% on Se", "0.40: down, filled, 68% on Mo, 29% on Se"], "r²SCAN+rVV10 with spin–orbit coupling": ["0.00: filled", "0.14: filled", "1.26: filled"]}, "charge_correction_eV": 0.69, "nearest_atoms": ["O 0.01 0.42 1.41", "H 0.03 0.90 2.24", "H -0.04 -1.32 1.09", "Mo 0.04 -2.39 -0.12", "Mo 1.61 0.88 0.08", "Mo -1.55 1.02 0.08", "Se -1.60 -3.09 1.60", "Se 1.66 -3.07 1.62", "Se 1.68 2.79 1.69", "Se -1.61 2.86 1.74", "Se -0.01 -0.23 -1.49", "Se -3.14 -0.18 1.65", "Se 3.23 -0.16 1.69", "Mo -3.22 -2.12 0.00", "Mo 3.26 -2.05 0.01", "Mo 0.03 3.72 0.02", "Se -1.70 -3.09 -1.76", "Se 1.77 -3.06 -1.77"], "next_states_found": [{"higher_by_eV": {"HSE06": 0.07}, "net_spin_μB": 1, "structure": "One O lies 0.08 Å inwards and 0.57 Å sideways from a site of Se, with 1 H at 0.96 Å and 2 Mo at 2.15 Å. From it, that site's other neighbours are 1 Mo at 3.20 Å. One H lies 0.68 Å outwards and 1.15 Å sideways from a site of Se, with 1 O at 0.96 Å. One H lies 0.58 Å inwards and 1.06 Å sideways from a site of Se, with 1 Mo at 1.63 Å."}, {"higher_by_eV": {"HSE06": 0.36}, "net_spin_μB": 3, "structure": "One O lies 0.61 Å inwards and 0.06 Å sideways from a site of Se, with 1 H at 0.96 Å and 3 Mo at 2.23 Å. One H lies 0.05 Å from the sheet's middle plane, with 3 Mo at 1.71, 2.17 and 2.21 Å. One H lies 0.35 Å outwards and 0.06 Å sideways from a site of Se, with 1 O at 0.96 Å."}]}], "lowest_neutral_shapes_of_the_search": [{"method": "r²SCAN+rVV10, roughly, in the small cell", "above_the_lowest_eV": 0.0, "net_spin_μB": 0, "structure": "One O lies 0.22 Å inwards and 0.58 Å sideways from a site of Se, with 1 H at 0.97 Å and 2 Mo at 2.16 Å. From it, that site's other neighbours are 1 Mo at 3.16 Å. One H lies 0.58 Å outwards and 1.13 Å sideways from a site of Se, with 1 O at 0.97 Å. One H lies 0.52 Å inwards and 1.12 Å sideways from a site of Se, with 1 Mo at 1.63 Å."}, {"method": "r²SCAN+rVV10, roughly, in the small cell", "above_the_lowest_eV": 0.12, "net_spin_μB": 0, "structure": "One O lies 0.19 Å inwards and 0.78 Å sideways from a site of Se, with 1 H at 0.96 Å and 2 Mo at 2.14 Å. From it, that site's other neighbours are 1 Mo at 3.34 Å. One H lies 0.37 Å outwards from a site of Se, with 1 O at 0.96 Å. One H lies 0.49 Å inwards and 1.16 Å sideways from a site of Se, with 1 Mo at 1.62 Å."}, {"method": "r²SCAN+rVV10, roughly, in the small cell", "above_the_lowest_eV": 0.31, "net_spin_μB": 2, "structure": "One O lies 0.58 Å inwards from a site of Se, with 1 H at 0.97 Å and 3 Mo at 2.17 and 2.24 (×2) Å. One H lies in the sheet's middle plane, with 3 Mo at 1.77, 2.09 and 2.17 Å. One H lies 0.39 Å outwards from a site of Se, with 1 O at 0.97 Å."}, {"method": "r²SCAN+rVV10, roughly, in the small cell", "above_the_lowest_eV": 0.32, "net_spin_μB": 0, "structure": "One O lies 0.54 Å outwards and 0.56 Å sideways from a site of Se, with 2 H at 0.97 Å and 1 Mo at 2.42 Å. From it, that site's other neighbours are 2 Mo at 3.12 and 3.26 Å. One H lies 0.45 Å outwards and 0.46 Å sideways from a site of Se, with 1 O at 0.98 Å. One H lies 1.26 Å outwards and 1.08 Å sideways from a site of Se, with 1 O at 0.97 Å."}], "the_same_neutral_atoms_as_another_defect": {"lower_by_eV": {"HSE06": 1.59, "r²SCAN+rVV10": 1.7}, "method": "HSE06", "net_spin_μB": 0, "structure": "One O lies 0.68 Å inwards from a site of Se, with 3 Mo at 2.04 Å. One H lies 2.83 Å beyond the sheet's outer plane of atoms, in line with a site of Se along the normal, with 1 H at 0.75 Å. One H lies 2.08 Å outwards from a site of Se, with 1 H at 0.75 Å. No covalent bond's length joins the H₂ to the sheet."}, "run_times": ["r²SCAN+rVV10 single point in our DFT code (48 atoms): 16 s on 4 vCPUs (AMD EPYC).", "r²SCAN+rVV10 rough relaxations of the search, up to eight in turn, in our DFT code, 18 runs (50 atoms): 153 to 1,871 s each on 4 vCPUs (AMD EPYC 9755).", "relaxations with a learned potential, and not DFT (50 atoms): 4 s on one shared H100.", "r²SCAN+rVV10 single point in our DFT code, 7 runs (108 to 110 atoms): 47 to 205 s each on 16 vCPUs (AMD EPYC, AMD EPYC 9755, Intel Xeon 6975P-C).", "r²SCAN+rVV10 relaxation in our DFT code, 20 runs (110 atoms): 130 to 820 s each on 16 vCPUs (AMD EPYC 9755, Intel Xeon 6975P-C).", "HSE06 single point in our DFT code (108 atoms): 20 s on one H200.", "HSE06 relaxation in our DFT code, 19 runs (110 atoms): 16 to 73 s each on one H100.", "r²SCAN+rVV10 search for a lower electronic state in our DFT code, 8 runs (110 atoms): 611 to 1,355 s each on 16 vCPUs (AMD EPYC 9755).", "HSE06 search for a lower electronic state in our DFT code, 7 runs (110 atoms): 68 to 203 s each on one H100.", "screened hybrid single point in our DFT code (108 atoms): 43 s on one H200.", "screened hybrid single point with a search for a lower electronic state in our DFT code, 5 runs (110 atoms): 52 to 196 s each on one H100.", "rev-vdW-DF2 single point in our DFT code (108 atoms): 37 s on 16 vCPUs (AMD EPYC).", "rev-vdW-DF2 relaxation with a search for a lower electronic state in our DFT code, 5 runs (110 atoms): 117 to 589 s each on 16 vCPUs (AMD EPYC 9755, Intel Xeon 6975P-C).", "r²SCAN+rVV10 spin–orbit single point in our DFT code (108 atoms): 20 s on one H200.", "r²SCAN+rVV10 spin–orbit single point with a search for a lower electronic state in our DFT code, 5 runs (110 atoms): 27 to 58 s each on one H100."]}